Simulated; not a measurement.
{"material": "amorphous Fe₆₇Zr₂₀Co₁₃", "nominal_atomic_percent": {"Co": 13.0, "Fe": 67.0, "Zr": 20.0}, "how_its_cells_were_made": "The learned potential PET-OMat-S 1.0 cooled 4 melts of about 100 atoms (starting temperature 1600 to 1900 K) at 13 to 38 K/ps, with its pressure corrected to DFT's, to 45% of their starting temperature, and then to 300 K in a few ps. VASP, in r²SCAN at one k-point, with collinear spin from a ferromagnetic start, then relaxed each glass's atoms and volume at 0 K. So fast a quench leaves more disorder than a real glass has, and the composition may really crystallise or unmix.", "cell": "Number 4 of 4. One cell's values scatter about the glass's.", "atoms_in_the_cell": {"Co": 14, "Fe": 68, "Zr": 20}, "structure": {"method": "A learned potential's quench, relaxed in r²SCAN by VASP.", "cubic_cell_side_angstrom": 11.216, "positions_angstrom": {"Co": [[4.58, 8.45, 3.44], [10.64, 4.36, 4.63], [10.08, 8.38, 9.85], [10.42, 10.36, 6.14], [4.38, 9.42, 10.55], [4.45, 0.14, 4.36], [6.85, 3.85, 1.71], [7.98, 1.89, 2.73], [4.32, 10.44, 1.96], [3.26, 4.21, 3.16], [6.32, 8.61, 5.22], [9.8, 0.35, 2.2], [7.56, 0.67, 9.76], [0.05, 1.29, 0.4]], "Fe": [[4.96, 3.89, 7.87], [0.04, 6.71, 4.85], [1.81, 2.96, 1.27], [5.95, 7.68, 7.27], [2.53, 4.71, 7.23], [10.4, 7.9, 7.08], [7.05, 5.32, 3.74], [9.13, 4.37, 2.06], [1.87, 9.07, 10.2], [3.34, 1.57, 2.93], [0.91, 9.45, 7.66], [1.0, 5.57, 11.04], [1.9, 5.0, 4.95], [1.36, 1.87, 9.78], [1.01, 0.84, 2.66], [9.56, 10.92, 10.94], [8.29, 4.41, 10.94], [0.5, 3.76, 8.54], [9.03, 3.49, 6.82], [8.6, 10.74, 4.4], [6.8, 5.59, 8.12], [4.44, 0.66, 6.78], [3.04, 5.33, 1.02], [9.91, 6.18, 0.56], [8.2, 9.24, 6.44], [7.33, 3.29, 8.9], [2.61, 2.29, 7.75], [2.57, 7.24, 3.99], [9.41, 6.42, 3.24], [8.14, 7.92, 8.42], [9.41, 10.2, 8.46], [2.36, 10.0, 3.3], [7.17, 7.63, 3.37], [1.4, 2.88, 3.86], [4.42, 3.26, 1.2], [5.63, 1.4, 2.09], [10.67, 2.68, 2.36], [7.75, 0.1, 1.1], [5.7, 11.09, 0.08], [5.64, 3.36, 3.61], [6.01, 8.33, 0.9], [3.6, 8.38, 8.42], [6.36, 10.88, 5.74], [10.82, 3.74, 11.18], [7.58, 6.23, 1.49], [9.61, 8.5, 4.54], [6.68, 3.92, 6.07], [0.23, 0.88, 7.57], [6.46, 1.78, 7.32], [11.2, 5.34, 6.77], [0.37, 10.84, 9.75], [11.02, 10.29, 3.69], [0.4, 10.1, 1.13], [1.99, 7.06, 6.41], [3.5, 6.97, 10.46], [4.19, 6.16, 8.26], [8.46, 3.65, 4.3], [0.4, 7.84, 0.33], [8.97, 2.18, 0.59], [6.71, 2.31, 11.2], [7.13, 1.71, 4.95], [7.65, 9.45, 10.44], [8.52, 0.6, 6.88], [0.88, 3.06, 6.25], [7.91, 6.99, 10.55], [5.81, 7.73, 9.65], [0.36, 8.09, 2.84], [0.97, 8.9, 5.23]], "Zr": [[1.25, 6.79, 8.83], [10.2, 1.61, 4.84], [0.68, 5.34, 2.43], [2.85, 4.11, 9.89], [4.99, 6.05, 2.41], [6.52, 10.26, 3.05], [4.78, 5.96, 5.56], [9.59, 5.51, 8.93], [2.86, 10.93, 8.58], [1.83, 0.42, 5.45], [2.71, 0.34, 0.43], [3.78, 9.16, 5.85], [4.83, 1.79, 9.56], [8.4, 6.31, 5.89], [9.74, 2.0, 9.16], [9.09, 8.77, 1.59], [6.17, 10.19, 8.31], [3.9, 2.85, 5.48], [2.86, 8.24, 1.39], [5.69, 5.13, 10.61]]}}, "density": {"method": "The volume that VASP's r²SCAN gave after the learned potential's quench.", "known_error": "Against 31 measured amorphous metals it was 3% high on average, and its root-mean-square error in a change was 9%.", "g_per_cm3": 7.59}}